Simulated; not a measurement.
{"formula": "Sr2PdPt3Al4", "space_group": "P-4m2", "property": "phonon-limited electrical resistivity", "method": {"name": "Harmonic phonons and their coupling to the electrons by linear response in r²SCAN, without spin–orbit coupling, and then the Boltzmann equation, whose result our own script scales to the converged plasma energy", "program": "dft", "known_error": "In our tests it gave 0.35 to 1.6 times the measured resistivities of 37 compounds, and typically 0.85 times."}, "notes": ["Pd and Pt are ordered here on sites with like surroundings, over which a real sample may mix them at random. The resistivity is the ordered model's. Scattering by disorder is left out, and can far outweigh the phonons', so the disordered alloy's may be many times higher.", "The mesh of phonons stands for a supercell 12 Å wide. The electrons' smearing of 0.4 eV, with which the phonons were calculated, can hide a weak charge-density wave. For the sums over the Fermi surface, the phonons and their coupling were interpolated onto a much denser mesh.", "The resistivity that is given without an axis is the inverse of the conductivity's mean over directions, the mean free path is a mean too, and the plasma energy a root mean square.", "Spin fluctuations are left out, and if they are strong here they would add to the resistivity. Spin–orbit coupling is left out, which may matter with Pt.", "In our tests on 20 superconductors, λ in r²SCAN was typically 1.5 times the value inferred from experiment."], "structure": {"cell": {"a": 4.425, "c": 10.093}, "sites": [["Sr", "2g", 0, 0.5, 0.2445], ["Pd", "1a", 0, 0, 0], ["Pt", "1b", 0.5, 0.5, 0], ["Pt", "2g", 0, 0.5, 0.6288], ["Al", "1c", 0.5, 0.5, 0.5], ["Al", "1d", 0, 0, 0.5], ["Al", "2g", 0, 0.5, 0.8806]], "relaxed_in": "r²SCAN", "starting_structure": "a calculated one from the Alexandria database"}, "values": {"resistivity_300K_microohm_cm": 24, "resistivity_by_axis_300K_microohm_cm": {"a": 20, "c": 41}, "resistivity_rise_300K_percent_per_K": 0.36, "resistivity_77K_microohm_cm": 4.5, "resistivity_of_8nm_wire_along_best_of_three_axes_300K_microohm_cm": 32, "current_weighted_mean_free_path_300K_nm": 7.2, "drude_lifetime_300K_fs": 9.8, "electronic_thermal_conductivity_by_wiedemann_franz_300K_W_per_m_K": 31, "plasma_energy_eV": 4.6, "plasma_energy_by_axis_eV": {"a": 5.1, "c": 3.4}, "root_mean_square_fermi_speed_1e6_m_per_s": 0.58, "states_of_both_spins_at_fermi_level_per_eV_per_atom": 0.46, "electron_phonon_coupling_lambda": 0.44, "transport_electron_phonon_coupling": 0.43, "phonon_energy_below_which_half_of_the_transport_coupling_lies_meV": 9.7, "phonon_energy_below_which_half_of_the_resistivity_at_77K_lies_meV": 7.8}, "ground_state": {"method": "r²SCAN", "program": "dft", "energy_above_hull_meV_per_atom": 0, "magnetic_order": "none"}, "notes_on_the_results": {"notes": ["In μΩ cm, the resistivity is 1207 times the transport coupling, λ_tr, over the square of the plasma energy in eV, times 0.96 for how fully 300 K excites the phonons, and times 0.99 for the rest: the current favours the states that scatter least, and the bands change within kT of the Fermi level. The rise with temperature and the value at 77 K are by Ziman's formula, which at 77 K lay 10 to 80% above the full Boltzmann equation in our tests.", "The wire is a square one along a, the best of three directions at right angles, whose walls scatter every electron diffusely. Wires in other directions may differ: in our two tests on cubic metals, they gave up to 7% more in NiAl, and about twice as much in ReO₃.", "The mean free path isn't scaled to the converged plasma energy, and its convergence with the mesh for the Fermi surface wasn't checked. With an eighth of the points on the mesh for the Fermi surface, the resistivity comes out 1% higher, and the wire's differs by 1%. The full mesh's density of states is within 3% of the converged one. The phonons' own mesh wasn't refined. At q = (0, 0, 0.5), q = (0.5, 0, 0.5) and q = (0.5, 0.5, 0.5) in the reciprocal axes of the cell that is given, where a distortion would double the primitive cell, the phonons are merely interpolated, so an instability there could be missed."]}, "run_times": {"this_property": ["r²SCAN single point, 2 runs (10 atoms): 12 s (75 k-points) and 38 s (432 k-points) on 4 vCPUs (Intel Xeon).", "r²SCAN relaxation (10 atoms, 196 k-points, 5 steps): 18 s on 16 vCPUs (Intel Xeon).", "r²SCAN DFPT electron–phonon coupling with its ground state, Boltzmann resistivity and Eliashberg equations (10 atoms, 216 k-points, 8-point q-mesh, 4,096-point fine k- and q-mesh): 30 min on 60 vCPUs (Intel Xeon).", "Together these used 30 vCPU-hours."]}}